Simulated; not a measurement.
{"formula": "Cs2TiI4", "space_group": "Fmmm", "property": "refractive index and optical absorption", "method": {"name": "r²SCAN+U+rVV10 by independent particles, moved to HSE06's gap, without excitons, local fields, phonons or spin–orbit coupling", "program": "dft", "known_error": "We have no test on magnets, and in our tests on 54 other crystals with direct gaps over 1.2 eV, it missed the refractive index measured below the gap by 3% on average."}, "notes": ["In a magnet one shift for all transitions is crude, and those within an ion's own shell, which colour many such crystals, are missing. If p, d or f levels of I form a band edge, spin–orbit coupling mixes them, which can brighten a weak or forbidden transition, though not one that parity forbids, and can shrink the spread between polarisations.", "The onsets share the error of HSE06's gap. In our tests on 44 magnetic insulators of 3d metals, HSE06 missed the measured gap, mostly an edge of absorption, by 0.7 eV on average, and was usually too wide.", "The remaining notes are on the crystal's structure and ground state.", "In our tests on five chlorides and bromides, the gap in r²SCAN with a U was up to 1.5 eV too narrow.", "r²SCAN+U+rVV10 can choose the wrong magnetic order, or give one to a crystal that really has none.", "With a U, an order of the d orbitals can distort a crystal far more than it really does."], "caution": "Some of these results are doubtful; see the notes after them.", "values": {"refractive_index_at_long_wavelengths": 1.89, "electronic_permittivity": 3.57, "refractive_index_at_589_nm": 1.95, "birefringence_at_long_wavelengths": 0.003, "birefringence_at_589_nm": 0.004, "abbe_number": null, "onset_of_direct_absorption_at_1_per_μm_eV": 3.6, "onset_above_band_gap_eV": 1.06, "onset_of_direct_absorption_at_10_per_μm_eV": 4.26, "direct_absorption_at_589_nm_per_μm": 0, "efficiency_of_an_ideal_solar_cell_0.5_μm_thick_by_direct_absorption_percent": 2.1}, "structure": {"cell": {"a": 8.203, "b": 8.244, "c": 18.771}, "sites": [["Cs", "8i", 0, 0, 0.3597], ["Ti", "4a", 0, 0, 0], ["I", "8e", 0.25, 0.25, 0], ["I", "8i", 0, 0, 0.1577]], "relaxed_in": "r²SCAN+U+rVV10 (U = 1.4 eV on Ti)", "starting_structure": "a calculated one from the Alexandria database"}, "ground_state": {"method": "r²SCAN+U+rVV10", "program": "dft", "energy_above_hull_meV_per_atom": 34, "magnetic_order": "antiferromagnetic"}, "notes_on_the_results": {"notes": ["Every transition is moved up by 0.48 eV, which makes the least direct gap 2.67 eV, as in HSE06. The band gap in HSE06 is 2.54 eV, and without phonons nothing is absorbed between the two.", "The transition across r²SCAN+U+rVV10's least direct gap is forbidden or nearly so: its Kane energy 2|p|²/m is under 0.01 eV. The first transition at that point whose mean Kane energy is 1 eV or more lies 1.86 eV higher.", "Direct absorption that is under 1 per μm, but can still matter in a thick piece, begins at the least direct gap of 2.67 eV.", "Some polarisation reaches 1 per μm at 2.78 eV, but from 2.85 to 3.31 eV none does, and only at 3.95 eV do they all. By axis, it is first reached at 3.31 eV along a, 2.78 eV along b and 3.95 eV along c. In between, the strongest absorption falls back to 0.00 per μm, at 3.06 eV.", "Up to 10 eV, the mean ε₂, smoothed by 0.1 eV, has peaks of 5.0 at 6.7 eV, 5.3 at 7.3 eV and 5.1 at 7.8 eV.", "The mean index rises by 0.0510 from 656 to 486 nm, for an Abbe number of 18.6, which doesn't count, since the crystal absorbs at or near those wavelengths.", "Sunlight (AM1.5G) offers 5.7 mA/cm² above the band gap of 2.54 eV, of which a film 500 nm thick on a mirror, with no reflection at its front, absorbs 1.0 by direct transitions. With only the radiative loss of a perfect absorber with that gap, a film's efficiency would be 2.1%.", "The order of its spins splits polarisations that the given structure makes alike, so the spread of the onsets is unsure, and the birefringence may owe something to that order.", "A weaker band lies below the main absorption, and the onset at 1 per μm may be either's.", "The remaining notes are on the crystal's structure and ground state.", "The crystal's structure is within 0.1 Å of space group I4/mmm.", "The crystal's relaxation began in space group I4/mmm with 7 atoms in the primitive cell, and didn't keep that symmetry."]}, "run_times": {"this_property": ["HSE06 single point with band energies, 2 runs (14 atoms, 18 k-points, bands at 7 k-points, spin-polarised): 56 to 65 s each on 32 vCPUs (Intel Xeon).", "PBEsol+U single point, 2 runs (14 atoms, 6 k-points, spin-polarised): 13 to 29 s each on 4 vCPUs (Intel Xeon).", "PBEsol+U search for the lowest filling of the orbitals (14 atoms, 6 k-points, spin-polarised, light settings): 2.6 min on 4 vCPUs (Intel Xeon).", "r²SCAN+U+rVV10 single point with independent-particle optics (14 atoms, 72 k-points, 36-point k-mesh for the optics, 212 bands, k·p interpolation between the k-points, spin-polarised): 2.6 min on 16 vCPUs (Intel Xeon).", "r²SCAN+U+rVV10 single point with independent-particle optics (14 atoms, 72 k-points, 1 k-point for the optics, 43 empty bands, spin-polarised): 1.8 min on 16 vCPUs (Intel Xeon).", "Together these used 2.5 vCPU-hours."]}}